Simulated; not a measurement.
{"formula": "CaZnNiF6", "space_group": "P4_2nm", "property": "piezoelectric response", "method": {"name": "r²SCAN+U (U = 2.4 eV on Ni), from the Berry phases and stresses of strained cells, the Born charges and the vibrations at Γ, at 0 K, with those charges from Berry phases, and with the electronic permittivity in HSE06, in its magnetic order and averaged over that order's domains", "program": "dft", "known_error": "In our tests of r²SCAN on three crystals like wurtzite, d₃₃ was 2 to 20% from the measured one, and a soft crystal's coefficients, or those whose electrons' and atoms' parts largely cancel, can be much further off; none of those tests was on a magnet."}, "notes": ["Perturbation theory here doesn't take r²SCAN with spin, so the electronic permittivity, on which k² and g rest in part, is HSE06's. In our tests HSE06's electronic permittivity was 5% below the measured one in MnO, and 7 to 25% below PBEsol+U's in four oxides.", "The coefficients are the independent ones of one structural domain, in Voigt's notation, with x along a and y in the plane of a and b. e is for a held strain, and d for a free crystal. Both change sign in the inverted crystal.", "The remaining notes are on the crystal's structure and ground state.", "In our tests on five chlorides and bromides, the gap in r²SCAN with a U was up to 1.5 eV too narrow. We have tested no fluoride, whose gap may be several eV too narrow.", "r²SCAN+U can choose the wrong magnetic order, or give one to a crystal that really has none."], "caution": "Some of these results are doubtful; see the notes after them.", "structure": {"cell": {"a": 4.864, "c": 9.665}, "sites": [["Ca", "2a", 0, 0, 0], ["Zn", "2a", 0, 0, 0.3324], ["Ni", "2a", 0, 0, 0.6677], ["F", "4c", 0.1794, 0.1794, 0.5018], ["F", "4c", 0.205, 0.205, 0.8188], ["F", "4c", 0.2072, 0.2072, 0.1799]], "relaxed_in": "r²SCAN+U (U = 2.4 eV on Ni)", "starting_structure": "a calculated one from the Alexandria database"}, "values": {"largest_longitudinal_e_C_per_m2": 0.01, "largest_longitudinal_d_pC_per_N": 0.2, "largest_shear_d_pC_per_N": 0.6, "size_of_hydrostatic_d_pC_per_N": 0.0, "largest_longitudinal_g_mV_m_per_N": 4.3, "largest_thickness_coupling_k2_percent": 0.0, "largest_shear_thickness_coupling_k2_percent": 0.0, "largest_clamped_film_e31f_C_per_m2": 0.02, "largest_harvesting_figure_GPa": 0.01, "e_C_per_m2": {"e15": 0.02, "e31": 0.0, "e33": 0.0}, "d_pC_per_N": {"d15": 0.6, "d31": 0.0, "d33": 0.0}, "elastic_constants_GPa": {"C11": 121, "C12": 95.2, "C13": 78.2, "C33": 180, "C44": 28.1, "C66": 83.2}}, "ground_state": {"method": "r²SCAN+U", "program": "dft", "energy_above_hull_meV_per_atom": 45, "magnetic_order": "antiferromagnetic", "kind_of_order_is_decided_in_this_method": false}, "notes_on_the_results": {"notes": ["The longitudinal e is largest in size along any direction 54° from c, at +0.01 C/m². Of that, 0.00 comes from the electrons with the atoms held, and +0.01 from the atoms' shifts.", "A plate's most nearly longitudinal thickness vibration has a coupling k² of under 0.1%, however the plate is cut. A shear thickness vibration's k² is under 0.1% in any cut.", "In a film that its substrate holds in the plane, the transverse coefficient e₃₁,f, which is the charge on its faces for a stretch in the plane, is up to 0.02 C/m² in size, with the film's normal along (x, y, z) = (0.62, 0.62, 0.48). The harvesting figure e₃₁,f²/ε is under 0.1 GPa.", "In size, the largest longitudinal d is 0.2 pC/N, along any direction 54° from c. The largest voltage coefficient g of a plate with electrodes on its faces, which is d over the free crystal's permittivity, both along its normal, is 4.3 mV m/N, along any direction 52° from c. The largest shear coefficient of any cut is 0.6 pC/N in size, with the field along any direction normal to c, and the shear in a plane that contains the field. The hydrostatic coefficient, which is the polarisation that an equal pressure on all sides gives, is 0.0 pC/N in size. For a field along the polar axis, in whichever sense gives the larger result, the least of the three principal strain coefficients is 0.0 pC/N. That is no further from zero than its error of 0.8 pC/N, so its sign isn't settled.", "No total e here reaches 0.1 C/m², and two programs' values can differ by 0.02 C/m², so e and the figures that follow from it are rough.", "For comparison, the crystal was relaxed again and calculated wholly in PBEsol, with a U of 6.2 eV on Ni. Its volume there is the same. Its gap on the k-mesh is then 4.93 eV. That gives a largest longitudinal e of 0.01 C/m² and d of 0.3 pC/N. That relaxation, and any run in PBEsol with phonons or Berry phases, count in this record's times, but not in its values.", "The remaining notes are on the crystal's structure and ground state.", "The magnetic order is undecided, since the lowest states are too close to rank with confidence.", "The gap depends on the order: in r²SCAN+U and on the same k-points, another state, with a net moment of 2.0 μB per formula unit, has a gap that is 0.20 eV narrower."]}, "run_times": {"this_property": ["r²SCAN+U finite-difference Γ-point phonons with their ground state (36 atoms, 24 k-points, spin-polarised): 16 min on 16 vCPUs (AMD EPYC).", "r²SCAN+U single point with Berry-phase polarisation, 64 runs (36 atoms, 45 k-points, spin-polarised): 19 to 88 s each on 16 vCPUs, summing to 45 min.", "HSE06 single point (36 atoms, 12 k-points, spin-polarised): 55 s on 16 vCPUs (AMD EPYC).", "HSE06 DFPT permittivity and Born charges with their ground state (36 atoms, 12 k-points, further k-points of its own for the field's response, spin-polarised): 7.4 min on 32 vCPUs (AMD EPYC).", "PBEsol+U single point (36 atoms, 24 k-points, spin-polarised): 40 s on 4 vCPUs (AMD EPYC).", "PBEsol+U single point (36 atoms, 90 k-points, spin-polarised): 50 s on 16 vCPUs (AMD EPYC).", "PBEsol+U relaxation (36 atoms, 24 k-points, spin-polarised, 4 steps): 21 s on 16 vCPUs (AMD EPYC).", "PBEsol+U single point with band energies, 3 runs (36 atoms, 90 k-points, spin-polarised): from 50 s (bands at 10 k-points) to 2.0 min (bands at 75 k-points) on 16 vCPUs (AMD EPYC), summing to 4.0 min.", "PBEsol+U DFPT Γ-point phonons, permittivity and Born charges with their ground state (36 atoms, 24 k-points, further k-points of its own for the field's response, spin-polarised): 6.1 min on 16 vCPUs (AMD EPYC).", "PBEsol+U single point with Berry-phase polarisation, 9 runs (36 atoms, 45 k-points, spin-polarised): 18 to 45 s each on 16 vCPUs (AMD EPYC), summing to 4.2 min.", "Together these used 25 vCPU-hours."]}}